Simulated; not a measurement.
{"layers_of": "SiH3", "formula": "SiH3", "series": "Only the coverage changes.", "face": "MnP-type RhSi(011)", "about": "Part of a network of reactions for the thermal atomic layer deposition of RhSi on itself. The slab was cut from the crystal at rev-vdW-DF2's lattice (a = 5.570, b = 3.107, c = 6.393 Å), and is 7.0 Å thick, with its lowest 50% of atoms held and Si outermost. In rev-vdW-DF2 it had the lowest surface energy of 38 endings of 9 low-index faces that aren't polar, each in its smallest cell, at chemical potentials midway between those of the film's equilibria with its two neighbouring solids. In rev-vdW-DF2's tests of this slab with Cl, CO and an adatom, a finer k-mesh than the energies' moved an energy of adsorption by up to 0.02 eV (1.2%), and more held layers by 0.05 eV (3.8%), where the percentages are of those energies' mean size. The film is taken to be this form of the crystal, though it may grow in another, or be amorphous.", "method": "Plane-wave PAW DFT in our DFT code. rev-vdW-DF2 made the structures and vibrations, from starts that learned potentials proposed, and r²SCAN+rVV10, optB88-vdW and RPBE are single points on those structures. optB88-vdW is close kin to rev-vdW-DF2, so their agreement shows little. RPBE has no dispersion, so it binds large fragments too weakly, to the slab and to each other. A star marks what is adsorbed. Energies are electronic, with no zero-point energy unless they say so. PET-MAD ran with D3 dispersion. The slab is Rh48Si48, with its lowest 48 atoms held, in a cell of 1.58 nm² by 25 Å, with a dipole correction. Its k-mesh is 2×2 shifted for structures and 2×2 shifted for energies, which are extrapolated from a Gaussian smearing of 0.2 eV. Each energy had a search for lower electronic states. rev-vdW-DF2's also tested for a magnet, and the other methods have spin only where it found one. Each layer is the lowest that was found with every copy whole and touching the slab, and with no atom of the slab over about 1.8 Å from its site. It has to repeat with the cell, so an order that doesn't fit is missed. Copies may not come within bonding distance, of about 1.25 single bonds, except by metal, Si or B atoms, or as bare P. Nothing here tests a layer against breaking up, or against a compound of the film.", "known_errors": ["Against 9 binding energies of H, O and small molecules on Ru, Rh and Ir, derived from measurements, the mean absolute error was 0.33 eV (29% of the mean size) in rev-vdW-DF2, 0.49 (43%) in r²SCAN+rVV10, 0.33 (29%) in optB88-vdW and 0.29 (25%) in RPBE. In rev-vdW-DF2, all of them were too strong. RPBE's error is mostly that of NH₃ and two alkanes, which it binds too weakly or not at all. In rev-vdW-DF2, 7 differences between them of over 0.2 eV (0.61 on average) were 25% off, and 100% had the right sign. So rev-vdW-DF2 missed our pass mark (0.2 eV and 25%, with differences under 50% off and 85% right in sign). Trends between faces are barely tested. No measured case had a halogen, a precursor or a large ligand, or was on Mo or a compound.", "Against the 7 densest layers seen in vacuum on Ru and Rh, the mean absolute error was 0.10 of a layer (17% of the mean size) in rev-vdW-DF2, 0.14 (23%) in r²SCAN+rVV10, 0.10 (17%) in optB88-vdW and 0.08 (14%) in RPBE. Ours end where one more molecule binds by under 30 kT, partly at assumed temperatures, and Cl's and Br's were 56% and 31% too dense in rev-vdW-DF2, though slow sticking may limit the measured ones. Against 2 measured falls of binding with coverage on Ru, the mean absolute error was 0.18 eV (41% of the mean size) in rev-vdW-DF2, 0.15 (34%) in r²SCAN+rVV10, 0.18 (40%) in optB88-vdW and 0.07 (16%) in RPBE. So rev-vdW-DF2 met our pass mark (20% in the layers, and 0.2 eV and 50% in the falls). No measured case was of a large ligand, or on Mo or a compound.", "For 42 random fragments and faces, a search twice as long from another seed differed by 0.010 eV a copy on average over 216 counts (4% of their mean change with coverage), and 0.24 at worst, where no atom of the slab had moved by over 0.8 Å. Where one had, it was 0.037 eV a copy on average over 69 counts (11% of their mean change with coverage), and 0.23 at worst.", "In 54 random cases with no spin in the narrower cells, VASP's r²SCAN+rVV10 gave the changes in a copy's mean energy with coverage within 0.011 eV of this program's on average (2.4% of their mean size), and 0.05 eV at worst."], "search": "At each count the learned potential PET-MAD began 64 to 112 relaxations, of ordered and random arrangements and of changes to the lowest. Another learned potential also ranked the lowest, with short anneals. DFT relaxed up to 5 of each count, and a lower one may exist.", "reaction": "SiH4(g) → SiH3* + 0.5 H2(g)", "how_to_read": "A further copy's energy is the mean for those added since the row before. Structures have z from the clean slab's highest atom, and leave out H. Distances between copies leave out H. Only the last listed copy vibrates, with everything else still, and it needn't be a typical one.", "clean_face_in_rev-vdW-DF2": {"sides_Å": [[13.22, 0.0], [-5.57, 11.98]], "repeats_of_its_smallest_cell": 4, "work_function_eV": 4.84, "highest_atoms_Å": "Si 11.71 0.80 -1.38; Si 7.02 3.80 -1.38; Si -2.37 9.79 -1.38; Si 2.32 6.80 -1.38; Si 4.75 9.46 -1.38; Si 5.62 0.48 -1.38; Si 9.45 6.47 -1.38; Si 0.93 3.47 -1.38; Rh 2.45 9.17 -0.78; Rh 3.32 0.18 -0.78; Rh 7.15 6.17 -0.78; Rh -1.38 3.18 -0.78; Rh 7.72 1.59 -0.78; Rh 3.02 4.59 -0.78; Rh 6.85 10.58 -0.78; Rh -1.67 7.58 -0.78; Rh 4.15 11.64 -0.54; Rh 5.02 2.65 -0.54; Rh 8.85 8.64 -0.54; Rh 0.33 5.65 -0.54; Rh 4.55 7.17 -0.54; Rh -0.15 10.17 -0.54; Rh 9.24 4.18 -0.54; Rh 0.72 1.18 -0.54; Si 9.94 1.96 0.00; Si 5.25 4.96 0.00; Si -4.14 10.95 0.00; Si 0.55 7.96 0.00; Si 1.85 11.34 0.00; Si 2.72 2.35 0.00; Si 6.54 8.35 0.00; Si -1.97 5.35 0.00"}, "layers": [{"copies": 1, "per_nm²": 0.6, "each_further_copy_eV": {"rev-vdW-DF2": -1.14, "r²SCAN+rVV10": -1.26, "optB88-vdW": -1.03, "RPBE": -0.59, "range": "0.67 eV, 67% of their mean size (0.23 eV without RPBE)", "signs": "agree"}, "in_rev-vdW-DF2": {"copies_by_their_bonds": {"H to 1 Rh; Si to 2 Rh": 1}, "bonds_to_the_slab_Å": {"H–Rh": "1.80", "Si–Rh": "2.38 to 2.48"}, "mean_bader_charge_e": 0.23, "work_function_eV": 4.77, "largest_move_of_a_slab_atom_Å": 0.27, "the_last_copy's_wavenumbers_cm-1": "96 189 293 364 478 607 719 906 1187 1437 2030 2129", "structure_Å": "Si -0.72 2.27 1.45"}}, {"copies": 4, "per_nm²": 2.5, "each_further_copy_eV": {"rev-vdW-DF2": -1.12, "r²SCAN+rVV10": -1.21, "optB88-vdW": -1.02, "RPBE": -0.55, "range": "0.66 eV, 68% of their mean size (0.19 eV without RPBE)", "signs": "agree"}, "mean_of_all_copies_eV": {"rev-vdW-DF2": -1.12, "r²SCAN+rVV10": -1.22, "optB88-vdW": -1.02, "RPBE": -0.56}, "in_rev-vdW-DF2": {"copies_by_their_bonds": {"H to 1 Rh; Si to 2 Rh": 4}, "bonds_to_the_slab_Å": {"H–Rh": "1.79", "Si–Rh": "2.38 to 2.49"}, "to_the_nearest_other_copy_Å": "5.57", "mean_bader_charge_e": 0.22, "work_function_eV": 4.6, "largest_move_of_a_slab_atom_Å": 0.32, "the_last_copy's_wavenumbers_cm-1": "94 185 294 367 479 621 714 907 1208 1416 2034 2129", "structure_Å": "Si -0.67 2.32 1.48; Si 7.85 5.32 1.48; Si 3.16 8.32 1.48; Si -1.54 11.31 1.48"}}, {"copies": 6, "per_nm²": 3.8, "each_further_copy_eV": {"rev-vdW-DF2": -0.84, "r²SCAN+rVV10": -0.88, "optB88-vdW": -0.77, "RPBE": -0.17, "range": "0.71 eV, 107% of their mean size (0.11 eV without RPBE)", "signs": "agree"}, "mean_of_all_copies_eV": {"rev-vdW-DF2": -1.03, "r²SCAN+rVV10": -1.11, "optB88-vdW": -0.94, "RPBE": -0.43}, "in_rev-vdW-DF2": {"copies_by_their_bonds": {"H to 1 Rh; Si to 2 Rh": 3, "H to 1 Rh; Si to 2 Rh and 1 Si": 3}, "bonds_to_the_slab_Å": {"H–Rh": "1.79 to 1.82", "Si–Rh": "2.38 to 2.52", "Si–Si": "2.84 to 2.90"}, "to_the_nearest_other_copy_Å": "3.88 to 3.98", "mean_bader_charge_e": 0.19, "work_function_eV": 4.53, "largest_move_of_a_slab_atom_Å": 0.45, "the_last_copy_is_bonded": "H to 1 Rh; Si to 2 Rh", "the_last_copy's_wavenumbers_cm-1": "168 193 293 385 495 627 713 926 1174 1412 2043 2151", "structure_Å": "Si -0.47 2.62 1.53; Si 7.71 5.23 1.46; Si 3.05 8.24 1.47; Si -1.33 11.63 1.55; Si 5.93 10.83 1.51; Si -2.67 7.88 1.54"}}, {"copies": 8, "per_nm²": 5.1, "each_further_copy_eV": {"rev-vdW-DF2": -0.71, "r²SCAN+rVV10": -0.81, "optB88-vdW": -0.65, "RPBE": -0.03, "range": "0.78 eV, 142% of their mean size (0.16 eV without RPBE)", "signs": "too near zero to tell"}, "mean_of_all_copies_eV": {"rev-vdW-DF2": -0.95, "r²SCAN+rVV10": -1.03, "optB88-vdW": -0.86, "RPBE": -0.33}, "in_rev-vdW-DF2": {"copies_by_their_bonds": {"H to 1 Rh; Si to 2 Rh and 1 Si": 4, "H to 1 Rh; Si to 2 Rh": 2, "H to 1 Si; Si to 1 Rh and 1 Si": 2}, "bonds_to_the_slab_Å": {"H–Rh": "1.80 to 1.84", "H–Si": "1.73", "Si–Rh": "2.33 to 2.55", "Si–Si": "2.58 to 2.93"}, "to_the_nearest_other_copy_Å": "3.63 to 3.77", "mean_bader_charge_e": 0.13, "work_function_eV": 4.41, "largest_move_of_a_slab_atom_Å": 0.45, "the_last_copy_is_bonded": "H to 1 Si; Si to 1 Rh and 1 Si", "the_last_copy's_wavenumbers_cm-1": "113 209 306 439 483 573 802 902 1210 1378 2112 2144", "structure_Å": "Si 5.91 10.87 1.51; Si 3.11 8.28 1.54; Si -0.64 2.50 1.53; Si -2.63 7.87 1.53; Si 7.79 5.29 1.51; Si -1.52 11.46 1.56; Si 2.71 4.65 1.68; Si 7.30 1.70 1.66"}}, {"copies": 10, "per_nm²": 6.3, "each_further_copy_eV": {"rev-vdW-DF2": -0.37, "r²SCAN+rVV10": -0.54, "optB88-vdW": -0.34, "RPBE": 0.18, "range": "0.72 eV, 201% of their mean size (0.20 eV without RPBE)", "signs": "differ, but only by RPBE's"}, "mean_of_all_copies_eV": {"rev-vdW-DF2": -0.83, "r²SCAN+rVV10": -0.93, "optB88-vdW": -0.76, "RPBE": -0.23}, "in_rev-vdW-DF2": {"copies_by_their_bonds": {"Si to 1 Si": 3, "H to 1 Rh; Si to 2 Rh": 2, "H to 1 Rh; Si to 2 Rh and 1 Si": 2, "H to 1 Rh; H to 1 Si; Si to 2 Rh and 1 Si": 1, "H to 1 Si; Si to 2 Rh and 1 Si": 1, "H to 1 Si; Si to 1 Rh and 1 Si": 1}, "bonds_to_the_slab_Å": {"H–Rh": "1.75 to 1.89", "H–Si": "1.63 to 1.82", "Si–Rh": "2.30 to 2.94", "Si–Si": "2.35 to 2.89"}, "to_the_nearest_other_copy_Å": "3.49 to 3.68", "mean_bader_charge_e": 0.08, "work_function_eV": 4.62, "largest_move_of_a_slab_atom_Å": 0.43, "the_last_copy_is_bonded": "Si to 1 Si", "the_last_copy's_wavenumbers_cm-1": "93 99 284 287 440 488 824 894 905 2012 2116 2130", "structure_Å": "Si 7.57 5.30 1.24; Si -2.81 7.64 1.43; Si -1.91 11.39 1.45; Si 6.53 1.63 1.35; Si -0.54 3.81 1.35; Si 2.63 2.80 2.70; Si 5.94 11.22 1.49; Si 4.50 7.65 1.70; Si 9.92 2.07 2.84; Si 1.11 7.67 2.55"}}, {"copies": 12, "per_nm²": 7.6, "each_further_copy_eV": {"rev-vdW-DF2": -0.09, "r²SCAN+rVV10": -0.03, "optB88-vdW": -0.18, "RPBE": 0.63, "range": "0.81 eV, 348% of their mean size (0.15 eV without RPBE)", "signs": "differ, but only by RPBE's"}, "mean_of_all_copies_eV": {"rev-vdW-DF2": -0.71, "r²SCAN+rVV10": -0.78, "optB88-vdW": -0.66, "RPBE": -0.08}, "in_rev-vdW-DF2": {"copies_by_their_bonds": {"Si to 1 Si": 6, "H to 1 Rh; Si to 2 Rh": 4, "H to 1 Si; Si to 1 Rh and 1 Si": 2}, "bonds_to_the_slab_Å": {"H–Rh": "1.76 to 1.78", "H–Si": "1.61 to 1.63", "Si–Rh": "2.31 to 2.51", "Si–Si": "2.38 to 2.65"}, "to_the_nearest_other_copy_Å": "3.38 to 3.47", "mean_bader_charge_e": 0.1, "work_function_eV": 4.94, "largest_move_of_a_slab_atom_Å": 0.42, "the_last_copy_is_bonded": "H to 1 Si; Si to 1 Rh and 1 Si", "the_last_copy's_wavenumbers_cm-1": "141 168 321 455 497 602 780 896 1129 1505 2109 2176", "structure_Å": "Si 3.41 8.62 1.29; Si 10.13 4.97 2.38; Si 6.49 8.42 2.80; Si -0.27 10.66 1.59; Si -4.07 10.96 2.79; Si 5.43 4.92 2.76; Si 0.76 6.83 2.41; Si -2.58 8.21 1.31; Si 2.64 2.51 2.75; Si -0.42 2.67 1.26; Si 6.85 2.23 1.26; Si 10.19 -0.22 1.58"}}, {"copies": 13, "per_nm²": 8.2, "each_further_copy_eV": {"rev-vdW-DF2": 0.29, "r²SCAN+rVV10": 0.19, "optB88-vdW": 0.55, "RPBE": 1.07, "range": "0.88 eV, 168% of their mean size (0.36 eV without RPBE)", "signs": "agree"}, "mean_of_all_copies_eV": {"rev-vdW-DF2": -0.63, "r²SCAN+rVV10": -0.71, "optB88-vdW": -0.57, "RPBE": 0.0}, "in_rev-vdW-DF2": {"copies_by_their_bonds": {"Si to 1 Si": 6, "H to 1 Rh; Si to 2 Rh": 4, "H to 1 Si; Si to 1 Rh and 1 Si": 2, "H to 1 Rh; Si to 2 Rh and 1 Si": 1}, "bonds_to_the_slab_Å": {"H–Rh": "1.67 to 1.77", "H–Si": "1.62", "Si–Rh": "2.30 to 2.53", "Si–Si": "2.39 to 2.75"}, "to_the_nearest_other_copy_Å": "3.10 to 3.59", "mean_bader_charge_e": 0.11, "work_function_eV": 4.88, "largest_move_of_a_slab_atom_Å": 0.44, "the_last_copy_is_bonded": "H to 1 Si; Si to 1 Rh and 1 Si", "the_last_copy's_wavenumbers_cm-1": "130 201 329 403 511 609 773 903 1112 1558 2138 2212", "structure_Å": "Si 9.59 1.46 2.80; Si -2.74 8.18 1.29; Si -0.37 2.77 1.24; Si 0.27 7.29 2.74; Si 6.66 2.16 1.29; Si 6.69 8.29 2.81; Si 5.31 4.95 2.75; Si 2.56 2.60 2.74; Si 5.55 10.85 1.28; Si -4.01 11.03 2.79; Si 2.96 7.86 1.29; Si -0.27 10.68 1.60; Si 9.10 4.78 1.53"}}, {"copies": 14, "per_nm²": 8.8, "each_further_copy_eV": {"rev-vdW-DF2": 0.39, "r²SCAN+rVV10": 0.39, "optB88-vdW": 0.41, "RPBE": 1.07, "range": "0.68 eV, 120% of their mean size (0.02 eV without RPBE)", "signs": "agree"}, "mean_of_all_copies_eV": {"rev-vdW-DF2": -0.56, "r²SCAN+rVV10": -0.63, "optB88-vdW": -0.5, "RPBE": 0.08}, "in_rev-vdW-DF2": {"copies_by_their_bonds": {"Si to 1 Si": 8, "H to 1 Rh; Si to 2 Rh": 4, "H to 1 Rh; Si to 2 Rh and 1 Si": 2}, "bonds_to_the_slab_Å": {"H–Rh": "1.67 to 1.70", "Si–Rh": "2.31 to 2.45", "Si–Si": "2.39 to 2.80"}, "to_the_nearest_other_copy_Å": "3.06 to 3.42", "mean_bader_charge_e": 0.14, "work_function_eV": 4.96, "largest_move_of_a_slab_atom_Å": 0.47, "the_last_copy_is_bonded": "Si to 1 Si", "the_last_copy's_wavenumbers_cm-1": "161 182 269 385 498 532 834 896 937 2111 2121 2156", "structure_Å": "Si 6.45 1.90 1.28; Si 2.08 11.43 2.79; Si 2.30 1.95 2.79; Si -2.07 5.60 2.67; Si 3.25 8.12 1.26; Si 4.94 4.57 2.80; Si 8.20 5.56 1.20; Si 5.87 11.30 1.18; Si 1.49 4.48 1.27; Si 10.33 2.03 2.70; Si 6.44 7.92 2.72; Si -4.38 10.52 2.71; Si -1.66 10.81 1.27; Si 0.41 8.15 2.74"}}, {"copies": 16, "per_nm²": 10.1, "each_further_copy_eV": {"rev-vdW-DF2": 0.23, "r²SCAN+rVV10": 0.22, "optB88-vdW": 0.5, "RPBE": 1.27, "range": "1.05 eV, 189% of their mean size (0.28 eV without RPBE)", "signs": "agree"}, "mean_of_all_copies_eV": {"rev-vdW-DF2": -0.46, "r²SCAN+rVV10": -0.52, "optB88-vdW": -0.37, "RPBE": 0.23}, "in_rev-vdW-DF2": {"copies_by_their_bonds": {"H to 1 Rh; Si to 2 Rh": 8, "Si to 1 Si": 8}, "bonds_to_the_slab_Å": {"H–Rh": "1.71", "Si–Rh": "2.32 to 2.46", "Si–Si": "2.41"}, "to_the_nearest_other_copy_Å": "3.36", "mean_bader_charge_e": 0.15, "work_function_eV": 4.79, "largest_move_of_a_slab_atom_Å": 0.41, "the_last_copy_is_bonded": "Si to 1 Si", "the_last_copy's_wavenumbers_cm-1": "165 194 268 371 514 553 860 910 914 2110 2126 2152", "structure_Å": "Si -0.36 2.39 1.27; Si 3.46 8.38 1.27; Si 4.34 -0.60 1.27; Si 8.16 5.39 1.27; Si 5.71 11.17 1.27; Si 1.88 5.18 1.26; Si -2.81 8.17 1.27; Si 6.58 2.18 1.27; Si -4.50 10.66 2.78; Si 4.89 4.66 2.78; Si 0.19 7.66 2.77; Si 9.58 1.67 2.77; Si 2.61 1.90 2.78; Si 6.43 7.90 2.77; Si 1.73 10.89 2.78; Si -2.09 4.90 2.78"}}], "denser_layers": "With 17 copies PET-MAD's relaxations left no such layer: a copy broke up (32 starts). DFT didn't try that count. So the last row is where the search ended, and a real layer may saturate before or after it.", "lower_structures": ["In rev-vdW-DF2, with 1 in the cell, a start in which a copy broke up ended 0.12 eV a cell lower, so that layer is at best metastable.", "In rev-vdW-DF2, with 13 in the cell, a start in which a copy broke up ended 0.51 eV a cell lower, so that layer is at best metastable.", "In rev-vdW-DF2, with 14 in the cell, a start in which a copy broke up ended 0.49 eV a cell lower, so that layer is at best metastable."], "whether_the_methods_agree_on_further_copies": {"margin_eV": 0.05, "on_each_member's_sign": {"agree": 6, "disagree": 2, "too_close_to_tell": 1}, "on_each_pair's_order": {"agree": 32, "disagree": 3, "too_close_to_tell": 1}}, "run_times": ["a search for a fragment's layers with the learned potential PET-MAD (176 atoms): 4,548 s on 16 vCPUs (AMD EPYC).", "anneals by molecular dynamics, and relaxations with a learned potential, and not DFT, 9 runs (100 to 160 atoms): 102 to 136 s each on one shared H100.", "relaxations with a learned potential, and not DFT, 9 runs (100 to 160 atoms): 1 to 2 s each on one shared H100.", "rev-vdW-DF2 relaxation of a slab in our DFT code, 37 runs (96 to 160 atoms): 34 to 349 s each on 16 vCPUs (AMD EPYC).", "rev-vdW-DF2 single point on a slab in our DFT code, with a search for lower electronic states, 11 runs (96 to 160 atoms): 30 to 428 s each on 16 vCPUs (AMD EPYC).", "r²SCAN+rVV10 single point on a slab in our DFT code, with a search for lower electronic states, 10 runs (96 to 160 atoms): 138 to 231 s each on 16 vCPUs (AMD EPYC).", "optB88-vdW single point on a slab in our DFT code, with a search for lower electronic states, 10 runs (96 to 160 atoms): 26 to 69 s each on 16 vCPUs (AMD EPYC).", "RPBE single point on a slab in our DFT code, with a search for lower electronic states, 10 runs (96 to 160 atoms): 19 to 53 s each on 16 vCPUs (AMD EPYC).", "rev-vdW-DF2 force constants of an adsorbate by finite differences in our DFT code, 9 runs (100 to 160 atoms): 481 to 754 s each on 16 vCPUs (AMD EPYC)."]}